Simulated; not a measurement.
{"formula": "BaAuZn", "space_group": "P-6m2", "property": "orbital make-up of the electronic states", "method": {"name": "r²SCAN, with Löwdin's projections of the states", "program": "our DFT code", "known_error": "In our tests on 61 crystals, our DFT code and VASP agreed within 0.05 eV on a centre and 1 point on a share nine times in ten, but another choice of orbitals often changes a share by 10 to 60% of itself, and typically moves a centre by 0.1 eV, or by 0.3 for an early metal's d and 0.7 for a metal's p."}, "notes": ["Our DFT code projects the states on free atoms' orbitals, made orthogonal by Löwdin's method, and our own script averages over energy, so counts and shares are approximate.", "A shell's centre is the mean energy of the middle 80% of its filled states, over all its element's atoms, and its marks are the means around their 10% and 90% points. Its count includes its share of the bonds, so a formally empty shell has one too.", "In our tests against measurement (in arXiv:1505.05245 and arXiv:2007.11150), r²SCAN put the d states of Zn and Cd 1.6 to 3.2 eV too high.", "Energies are from the Fermi level, and states are counted down to −12 eV, or −17 for Ba 5p and Zn 3d. A shell may have gaps between its marks, so its centre is a mean and needn't be a level. Weight in a distant band can pull a mark far out, and the centre too.", "Densities of states are of both spins, and are converged to about 5%, except beside narrow peaks and in dips. Those at the Fermi level are averaged over about 0.1 eV, so beside a steep edge they take in its tail.", "The empty d shell of Ba is projected on for the shares, and not for the counts.", "The d shell of Ba is wide enough to take in part of the neighbours' states, so its weight at the Fermi level can be too high.", "These states are calculated without spin–orbit coupling, which would split Au 5d and Ba 5p."], "caution": "Some of these results are doubtful; see the notes after them.", "values": {"filled_shells": {"Ba 5p": {"electrons_per_atom": 6.0, "centre_eV": -14.0, "lower_mark_eV": -14.2, "upper_mark_eV": -13.9}, "Au 5d": {"electrons_per_atom": 9.8, "centre_eV": -4.68, "lower_mark_eV": -5.5, "upper_mark_eV": -4.2}, "Zn 3d": {"electrons_per_atom": 10.0, "centre_eV": -7.55, "lower_mark_eV": -7.7, "upper_mark_eV": -7.3}}, "states_at_the_fermi_level_per_eV_per_atom": 0.66, "mean_states_per_eV_per_atom_in_ranges_from_the_fermi_level": {"−1.5 to 0 eV": 0.35, "−0.3 to 0 eV": 0.72, "0 to 0.3 eV": 0.59, "0 to 1.5 eV": 0.83}, "shares_at_the_fermi_level_percent": {"Ba 5d": 49, "Au 5d": 3, "the rest": 48}, "states_at_the_fermi_level_per_eV_per_atom_of_its_element": {"Ba 5d": 0.97, "Au 5d": 0.056, "Zn 3d": 0.005}}, "structure": {"cell": {"a": 4.619, "c": 4.535}, "sites": [["Ba", "1a", 0, 0, 0], ["Au", "1d", "1/3", "2/3", 0.5], ["Zn", "1f", "2/3", "1/3", 0.5]], "relaxed_in": "r²SCAN", "starting_structure": "a calculated one from the Alexandria database"}, "ground_state": {"method": "r²SCAN", "program": "our DFT code", "energy_above_hull_meV_per_atom": 1, "magnetic_order": "none"}, "notes_on_the_results": {"notes": ["Within 1.5 eV of the Fermi level the density of states, per eV and atom and averaged over about 0.1 eV, is highest (1.40) at +1.05 eV. It stays above half of that from +0.58 to +1.28 eV. Within 1.5 eV of the Fermi level it is lowest (0.18) at −0.90 eV.", "The rest of the states lies in shells that aren't named, such as most elements' outer s, or in no orbital, as between the atoms. At the Fermi level it is so large that the named shells are a poor description. Most metals' empty p shells aren't projected on, so their neighbours' counts and shares take in part of that weight."]}, "run_times": {"this_property": ["Our DFT code, r²SCAN single point with density of states, 2 runs (3 atoms, 648 k-points, 3,840-point k-mesh for the density of states): 38 to 46 s each on 4 vCPUs (Intel Xeon).", "Of these, the runs added for the analysis of the shells (methods run: r²SCAN) used 3.1 vCPU-minutes.", "Of these, the runs added for the analysis of the Fermi level (methods run: r²SCAN) used 2.5 vCPU-minutes.", "A calculation may also rest on runs that weren't added for it."]}}